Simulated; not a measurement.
{"formula": "La2Rh3Au4", "space_group": "Fmmm", "property": "Mössbauer parameters", "of": {"nucleus": "197Au"}, "method": {"name": "r²SCAN", "program": "dft", "known_error": "Those of linear gold(I) were 11 to 38% too small, and those of square-planar gold(III) up to 1.9 mm/s off, most of all where the measured one is near zero. These runs use the DFT code's usual PAW data, as the ground state did."}, "notes": ["The hyperfine field rests on the calculated magnetic order, leaves out its orbital and dipolar parts, which can be as large, and isn't given as a value. It has hardly been tested at this nucleus, and may be several times off.", "Spin–orbit coupling is left out, which can move the gradients at and beside Au. In our tests it moved some heavy elements' by next to nothing, and Bi's in Bi₂Se₃ by over half.", "The gradients are those of the magnetic state, whose order, uneven filling of the orbitals or slight distortion can give a site a gradient or an asymmetry that the structure's symmetry forbids.", "The line was fitted to shifts from −1.47 to +2.45 mm/s, so one outside that range may be further off.", "The remaining notes are on the crystal's structure and ground state.", "The magnetic orders were compared without spin–orbit coupling, which is strong on Rh, and can change which is lowest.", "r²SCAN can give a metal moments that are too large, or that the real one lacks, and can choose the wrong order."], "caution": "The crystal's structure or ground state is in some doubt; see the notes after the results.", "values": {"sites": {"Au": {"isomer_shift_mm_per_s": null, "quadrupole_splitting_mm_per_s": -2.38, "Vzz_1e21_V_per_m2": -21.0, "asymmetry": 0.66, "Vzz_axis": "at 15° to its shortest bond (to Rh)", "contact_hyperfine_field_T": null}}}, "structure": {"cell": {"a": 5.435, "b": 9.311, "c": 13.928}, "sites": [["La", "8i", 0, 0, 0.3745], ["Rh", "4a", 0, 0, 0], ["Rh", "8e", 0.25, 0.25, 0], ["Au", "16m", 0, 0.1625, 0.1686]], "relaxed_in": "r²SCAN", "starting_structure": "a guess, made by putting other elements into another crystal's structure, and relaxing or resizing it with learned potentials"}, "ground_state": {"method": "r²SCAN", "program": "dft", "energy_above_hull_meV_per_atom": 0, "magnetic_order": "ferromagnetic", "kind_of_order_is_decided_in_this_method": false}, "notes_on_the_results": {"notes": ["The parameters are for atoms at rest. Velocities are for the γ ray of 77.3 keV. The splitting has the sign of eQVzz, for the ground level's tabulated quadrupole moment Q of +547 mb (Stone, IAEA, INDC(NDS)-0833, 2021).", "At Au the isomer shift comes out as +4.03 mm/s.", "At Au the calculation gives a contact hyperfine field of −0.9 T, counted as positive along the crystal's net spin moment.", "By Löwdin's projections in the DFT code, Au's d orbitals hold 9.63 electrons, and dxy + dx²−y² − (dxz + dyz)/2 − dz² is +0.03, with z along the axis of Vzz. These counts move charge from anions to cations, so they compare only between sites with like neighbours, and to about 0.03 electron. A positive imbalance makes Vzz more positive, but uneven p orbitals, which aren't counted, often outweigh it.", "The isomer shift is against a source in Pt, from the density at the nucleus by a straight line that is fitted to the measured shifts of 12 sites. It misses those by nearly a fifth of their range, so the shift isn't given as a value.", "The remaining notes are on the crystal's structure and ground state.", "The magnetic order is undecided, since the lowest states are too close to rank with confidence."]}, "run_times": {"this_property": ["r²SCAN single point with electric field gradients (9 atoms, 2,268 k-points, spin-polarised): 2.4 min on 16 vCPUs (Intel Xeon).", "r²SCAN single point with electric field gradients on a coarser k-mesh as a check (9 atoms, 1,080 k-points, spin-polarised): 1.8 min on 16 vCPUs (Intel Xeon).", "r²SCAN single point (9 atoms, 600 k-points, spin-polarised): 47 s on 16 vCPUs (AMD EPYC).", "Together these used 80 vCPU-minutes."]}}